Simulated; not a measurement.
{"material": "amorphous SiO₂/largely crystalline HfO₂ with an oxide layer of 75% Cs and 25% Mg", "family": "dipole layers between amorphous silica and largely crystalline hafnia", "design": {"dopant": "Cs", "codopant": "Mg", "share": 25}, "added_cations_1e14_per_cm2": {"Cs": 5.44, "Mg": 1.81}, "method": "Learned potentials made this structure. NEP89 quenched the two films, and PET-MAD relaxed them, and then, with every mass set to 25 u, melted the middle of the stack at 5000 K, held it at 3200 K for 4.5 ps, cooled it to 1400 K in 9 ps and then to 100 K, and relaxed it. r²SCAN at 500 eV (PAW, Γ point, dipole correction) then relaxed it for up to 12 steps, towards 0.12 eV/Å. Atoms tagged 0 stayed where the potentials put them, and those tagged 2 moved as one body. The undoped stacks' and crystalline oxides' values were calculated beforehand in the DFT code, with the same PAW files. A threshold shift is the vacuum step of a blank, which is the same stack with a layer of HfO₂, less this stack's.", "check_against_measurements": "This method missed its check: for six elements, differences between mean shifts were 0.32 V off, where 0.25 was allowed and predicting no change gives 0.44. That supports a large change's direction, and not its size. The other quantities are unchecked. No measured shift was compared for Cs.", "limits": "There is no silicon channel, gate metal or fixed charge, and the layer was put at the interface by hand. The potentials have no explicit long-range electrostatics. PET-MAD's energies favour large dipoles more than r²SCAN's do, so it probably exaggerates differences between layers. The slab's free faces can set its gap. The melt's height is fixed by an assumed volume for each oxide, which the added thickness mostly repeats.", "note": "This is one small glass. Its step scatters from glass to glass by 0.6 to 1.2 V, depending on the layer, so only the mean of many is a prediction. A state's shares are as the DFT code divides it among the atoms, and another division would give other shares.", "zero_of_the_shifts": "The blank only adds HfO₂ to HfO₂, which should shift nothing, yet its vacuum step lies 0.26 ± 0.05 V from that of the stack with no layer, for an unknown cause. So the zero of these shifts is unsure by about that much, and those from the blank were mostly more negative than the measured ones.", "threshold_shift_of_all_cells_V": {"mean": -1.752, "standard_error": 0.116, "cells": 122, "mean_from_the_stack_with_no_layer": -1.481}, "r2SCAN": {"vacuum_step_hafnia_less_silica_eV": 1.917, "slab_gap_eV": 2.12, "highest_filled_state_shares": {"O": 0.95, "Si": 0.0, "Hf": 0.04, "Cs": 0.0, "Mg": 0.0}, "lowest_empty_state_shares": {"O": 0.65, "Si": 0.32, "Hf": 0.0, "Cs": 0.03, "Mg": 0.0}, "threshold_shift_V": -2.885, "largest_force_left_eV_per_angstrom": 0.205, "dopants": {"Cs": {"effective_coordination_number": 4.16, "oxygen_bond_angstrom": 2.993, "share_of_its_oxygens_on_Si": 0.43, "share_of_its_oxygens_on_Hf": 0.57}, "Mg": {"effective_coordination_number": 4.33, "oxygen_bond_angstrom": 2.027, "share_of_its_oxygens_on_Si": 0.0, "share_of_its_oxygens_on_Hf": 1.0}}, "Si_O_Si_bridges": 46, "oxygens_on_one_Si": 3, "O_O_bonds": 0}, "structure_from_the_learned_potentials": {"cell_angstrom": [10.5, 10.5, 30.0], "elements": "O O O Si O O Si O O Si Si Si O O Si Si O Si O Si O Si Si Si O O Si O Si O O O Si Si O O Si O O Si O O Si O O O O O O O O O O Si O Si Si O O Si O O O O O O O O Si O O O O Hf Hf O O O O O O O O Hf Hf O O Hf O O O Hf O O O O Hf Hf O O O O Hf O Hf O O O Hf O Hf Hf O O O O O Hf Hf Hf O O O Hf Hf O O Hf O Hf O O O Hf O Hf O O O O Hf O Hf O O Cs Cs O O Mg Cs Cs O Mg O Cs Cs", "tags": "0110111100111100010000100000110111010111101111010000110011100111100010102121122122212112121111111122221112222122121112211221221112222211211222111111111111111", "positions_angstrom": [[9.99, 1.163, 5.396], [6.909, 1.57, 10.854], [4.495, 8.546, 12.811], [6.334, 0.602, 7.186], [9.938, 8.333, 9.428], [5.795, 6.126, 12.876], [7.962, 2.758, 11.364], [0.526, 9.709, 11.256], [8.33, 4.993, 7.889], [7.31, 4.896, 9.153], [0.358, 1.654, 9.207], [3.692, 7.609, 9.314], [8.092, 9.633, 10.852], [0.591, 3.0, 10.059], [10.016, 8.405, 7.777], [2.273, 7.023, 7.006], [2.165, 5.665, 6.108], [5.841, 4.455, 12.676], [5.89, 4.426, 8.472], [10.462, 2.546, 6.185], [2.137, 4.033, 8.178], [7.879, 7.685, 5.963], [3.246, 4.482, 11.897], [8.198, 4.75, 6.272], [9.816, 9.944, 7.276], [5.176, 10.099, 6.634], [4.969, 8.501, 6.856], [7.59, 0.715, 6.168], [4.07, 2.324, 13.772], [4.802, 4.285, 11.417], [8.616, 7.689, 7.4], [2.951, 3.126, 12.755], [9.46, 6.481, 10.352], [9.638, 9.725, 10.382], [2.608, 6.528, 8.531], [7.944, 3.685, 10.014], [9.007, 10.452, 5.951], [9.747, 7.01, 11.77], [2.258, 4.79, 10.705], [6.877, 0.107, 10.216], [2.95, 10.4, 11.688], [3.49, 7.952, 6.412], [4.491, 6.968, 12.278], [7.861, 6.243, 9.973], [9.654, 0.649, 9.623], [4.771, 0.915, 13.08], [8.546, 9.016, 5.199], [9.219, 2.153, 12.04], [6.987, 0.029, 8.551], [0.841, 7.789, 7.056], [8.214, 6.169, 5.429], [1.482, 3.083, 5.825], [4.376, 7.019, 10.655], [4.487, 10.118, 12.132], [6.249, 7.796, 6.118], [5.566, 3.624, 7.074], [1.237, 4.393, 9.519], [7.278, 3.854, 12.432], [1.692, 0.702, 9.401], [2.477, 4.132, 6.593], [10.492, 2.224, 7.768], [5.204, 3.557, 13.897], [5.499, 9.967, 10.867], [2.636, 8.786, 9.697], [3.274, 5.942, 12.76], [5.664, 2.043, 7.386], [4.088, 3.887, 6.445], [4.992, 8.235, 8.445], [1.963, 10.022, 10.476], [6.736, 4.058, 6.025], [0.048, 5.558, 9.526], [9.41, 3.754, 5.842], [3.55, 0.417, 22.787], [9.042, 0.429, 20.672], [2.138, 5.673, 23.272], [4.896, 2.165, 21.008], [2.381, 9.225, 21.084], [8.759, 2.175, 24.751], [8.761, 9.171, 24.753], [2.35, 5.655, 21.118], [1.023, 0.424, 22.986], [6.274, 3.925, 22.987], [0.701, 9.174, 24.798], [6.274, 5.698, 19.313], [10.054, 0.423, 24.379], [10.392, 3.889, 19.093], [9.247, 6.395, 15.707], [2.139, 9.173, 23.272], [4.885, 5.635, 20.961], [8.76, 5.675, 24.754], [8.008, 8.977, 16.787], [8.98, 3.924, 20.66], [7.642, 2.115, 21.169], [7.391, 7.566, 19.294], [7.624, 5.645, 21.054], [10.108, 9.093, 20.39], [3.726, 7.374, 20.536], [6.334, 2.161, 19.595], [8.802, 7.418, 22.794], [3.509, 9.171, 24.745], [8.802, 0.419, 22.796], [0.7, 2.174, 24.8], [1.182, 9.315, 19.14], [6.932, 5.824, 17.372], [0.99, 5.637, 19.564], [6.275, 0.426, 22.986], [3.549, 3.921, 22.789], [1.021, 3.923, 22.984], [4.802, 7.423, 24.373], [10.16, 5.671, 21.036], [7.39, 9.175, 23.279], [2.137, 2.175, 23.271], [7.74, 9.256, 21.202], [5.948, 2.174, 24.8], [4.746, 6.946, 18.842], [10.171, 2.198, 21.018], [2.434, 0.5, 19.097], [4.802, 0.423, 24.372], [10.054, 3.923, 24.378], [1.11, 2.247, 19.593], [2.378, 2.193, 21.142], [1.024, 7.423, 22.986], [6.275, 7.425, 22.988], [3.798, 3.941, 20.661], [4.802, 3.923, 24.373], [5.949, 5.673, 24.801], [7.649, 3.765, 19.174], [8.46, 7.132, 17.3], [5.152, 3.823, 19.061], [7.389, 2.175, 23.278], [3.507, 2.172, 24.742], [3.509, 5.675, 24.743], [0.702, 5.672, 24.798], [10.054, 7.423, 24.378], [0.46, 9.245, 17.33], [8.874, 7.403, 20.644], [3.551, 7.419, 22.787], [4.867, 9.057, 20.674], [7.808, 0.501, 19.064], [8.799, 3.922, 22.796], [7.39, 5.674, 23.28], [5.949, 9.176, 24.8], [3.827, 0.319, 20.634], [9.867, 6.8, 18.803], [2.362, 3.972, 19.144], [0.657, 1.36, 13.722], [4.063, 10.022, 16.639], [10.38, 0.716, 18.983], [3.382, 1.943, 15.108], [9.202, 10.167, 17.707], [8.484, 3.7, 16.28], [3.948, 4.856, 16.621], [5.239, 0.52, 19.068], [6.488, 9.374, 19.587], [2.063, 7.411, 19.151], [7.796, 8.179, 13.812], [0.919, 7.369, 14.505]]}, "structure_after_r2SCAN": {"cell_angstrom": [10.5, 10.5, 30.0], "elements": "O O O Si O O Si O O Si Si Si O O Si Si O Si O Si O Si Si Si O O Si O Si O O O Si Si O O Si O O Si O O Si O O O O O O O O O O Si O Si Si O O Si O O O O O O O O Si O O O O Hf Hf O O O O O O O O Hf Hf O O Hf O O O Hf O O O O Hf Hf O O O O Hf O Hf O O O Hf O Hf Hf O O O O O Hf Hf Hf O O O Hf Hf O O Hf O Hf O O O Hf O Hf O O O O Hf O Hf O O Cs Cs O O Mg Cs Cs O Mg O Cs Cs", "tags": "0110111100111100010000100000110111010111101111010000110011100111100010102121122122212112121111111122221112222122121112211221221112222211211222111111111111111", "positions_angstrom": [[9.99, 1.163, 5.396], [6.911, 1.572, 10.836], [4.5, 8.548, 12.795], [6.334, 0.602, 7.186], [9.956, 8.375, 9.402], [5.793, 6.116, 12.84], [7.959, 2.754, 11.368], [0.522, 9.72, 11.239], [8.33, 4.993, 7.889], [7.31, 4.896, 9.153], [0.353, 1.665, 9.223], [3.682, 7.623, 9.326], [8.095, 9.631, 10.811], [0.576, 3.02, 10.052], [10.016, 8.405, 7.777], [2.273, 7.023, 7.006], [2.165, 5.665, 6.108], [5.814, 4.446, 12.666], [5.89, 4.426, 8.472], [10.462, 2.546, 6.185], [2.137, 4.033, 8.178], [7.879, 7.685, 5.963], [3.233, 4.486, 11.897], [8.198, 4.75, 6.272], [9.816, 9.944, 7.276], [5.176, 10.099, 6.634], [4.969, 8.501, 6.856], [7.59, 0.715, 6.168], [4.027, 2.294, 13.723], [4.783, 4.28, 11.397], [8.616, 7.689, 7.4], [2.919, 3.11, 12.71], [9.441, 6.415, 10.365], [9.643, 9.737, 10.367], [2.608, 6.528, 8.531], [7.951, 3.687, 10.006], [9.007, 10.452, 5.951], [9.75, 6.991, 11.745], [2.256, 4.812, 10.69], [6.873, 0.102, 10.219], [2.96, 10.395, 11.667], [3.49, 7.952, 6.412], [4.481, 6.964, 12.291], [7.844, 6.244, 9.957], [9.646, 0.664, 9.61], [4.781, 0.924, 13.033], [8.546, 9.016, 5.199], [9.226, 2.143, 12.024], [6.987, 0.029, 8.551], [0.841, 7.789, 7.056], [8.214, 6.169, 5.429], [1.482, 3.083, 5.825], [4.357, 7.035, 10.658], [4.49, 10.109, 12.123], [6.249, 7.796, 6.118], [5.566, 3.624, 7.074], [1.237, 4.401, 9.525], [7.253, 3.848, 12.405], [1.689, 0.725, 9.406], [2.477, 4.132, 6.593], [10.492, 2.224, 7.768], [5.164, 3.528, 13.864], [5.494, 9.967, 10.845], [2.625, 8.813, 9.653], [3.268, 5.936, 12.755], [5.664, 2.043, 7.386], [4.088, 3.887, 6.445], [4.992, 8.235, 8.445], [1.955, 10.032, 10.478], [6.736, 4.058, 6.025], [0.03, 5.548, 9.487], [9.41, 3.754, 5.842], [2.728, 0.642, 22.56], [8.234, 0.66, 20.458], [1.316, 5.898, 23.044], [4.081, 2.395, 20.793], [1.542, 9.458, 20.817], [7.937, 2.4, 24.524], [7.939, 9.396, 24.525], [1.528, 5.89, 20.872], [0.201, 0.649, 22.759], [5.452, 4.15, 22.76], [-0.121, 9.4, 24.571], [5.427, 5.909, 19.122], [9.232, 0.648, 24.151], [9.559, 4.124, 18.86], [8.541, 6.514, 15.628], [1.317, 9.398, 23.045], [4.06, 5.874, 20.729], [7.938, 5.9, 24.526], [7.206, 9.144, 16.511], [8.158, 4.152, 20.446], [6.836, 2.326, 20.933], [6.55, 7.79, 19.05], [6.8, 5.877, 20.811], [9.28, 9.314, 20.118], [2.879, 7.602, 20.302], [5.508, 2.381, 19.399], [7.98, 7.643, 22.567], [2.687, 9.396, 24.518], [7.98, 0.644, 22.568], [-0.122, 2.4, 24.572], [0.39, 9.598, 18.93], [6.052, 5.981, 17.134], [0.155, 5.86, 19.351], [5.453, 0.651, 22.759], [2.727, 4.146, 22.561], [0.199, 4.148, 22.756], [3.98, 7.648, 24.146], [9.334, 5.908, 20.813], [6.568, 9.4, 23.052], [1.315, 2.4, 23.044], [6.94, 9.471, 20.977], [5.126, 2.399, 24.573], [3.89, 7.16, 18.592], [9.364, 2.433, 20.786], [1.644, 0.756, 18.86], [3.98, 0.648, 24.145], [9.232, 4.148, 24.15], [0.296, 2.482, 19.373], [1.571, 2.428, 20.904], [0.202, 7.648, 22.758], [5.453, 7.65, 22.761], [2.962, 4.167, 20.446], [3.98, 4.148, 24.145], [5.127, 5.898, 24.573], [6.821, 3.987, 18.962], [7.565, 7.294, 17.103], [4.326, 4.044, 18.862], [6.567, 2.4, 23.051], [2.685, 2.397, 24.515], [2.687, 5.9, 24.516], [-0.12, 5.898, 24.571], [9.232, 7.648, 24.15], [-0.323, 9.525, 17.078], [8.046, 7.632, 20.429], [2.729, 7.644, 22.56], [4.024, 9.265, 20.456], [7.006, 0.687, 18.836], [7.977, 4.147, 22.568], [6.568, 5.899, 23.053], [5.127, 9.401, 24.572], [3.004, 0.556, 20.419], [9.02, 7.013, 18.551], [1.538, 4.203, 18.898], [0.467, 1.38, 14.125], [3.94, 9.767, 16.534], [9.58, 0.94, 18.761], [3.31, 1.882, 15.036], [8.37, 10.336, 17.512], [7.792, 3.824, 16.232], [3.36, 4.748, 16.374], [4.448, 0.727, 18.887], [5.68, 9.604, 19.464], [1.202, 7.648, 18.871], [7.829, 8.349, 13.671], [0.581, 7.328, 15.744]]}, "run_times": ["melt and quench of 2 cells with the learned potential PET-MAD, 64 runs (157 atoms): 2,923 to 5,324 s each on 4 vCPUs (AMD EPYC, Intel Xeon).", "r²SCAN relaxation, 126 runs (157 atoms): 111 to 1,093 s each on 16 vCPUs (AMD EPYC, Intel Xeon).", "HSE06 single point, 4 runs (157 atoms): 379 to 848 s each on 16 vCPUs (AMD EPYC, Intel Xeon)."]}